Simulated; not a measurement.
{"formula": "Rb4AgNp3O12", "space_group": "Im-3m", "property": "magnetic ground state among collinear orders", "method": {"name": "r²SCAN", "program": "dft", "known_error": "On compounds of Ce, Yb and the actinides in our tests, it told rightly whether a magnet has a net moment or is an antiferromagnet in 29 of 41, and gave moments to 30 of 43 that have no magnetic order."}, "notes": ["The moments are spins alone, and a site's is that within a sphere whose radius is about 0.4 of its atom's shortest bond.", "A label such as O2 counts that element's sites, in the structure's order.", "The values with spin–orbit coupling rest on a further run, with no atom moved and the spins started along c. All the others leave it out. A small change in an actinide's spin doesn't show that the coupling matters little.", "A partly filled 5f shell has several states in r²SCAN, and a calculation can end in one that is up to 0.1 eV per atom above the lowest, with another gap and another ranking of the magnetic orders.", "The moments on neptunium are the spins alone, without the orbital moment, which opposes the spin and is usually as large or larger. The real moments on neptunium, and their order, may be quite different, or they may vanish.", "r²SCAN puts the filled 5f levels of neptunium too high and the empty ones too low, so the real gap may be much wider than r²SCAN's, as it was by 1.5 to 2 eV in our tests of three dioxides.", "With spin–orbit coupling a gap in r²SCAN is usually too narrow, so it needn't be nearer the real one than the gap without."], "caution": "Some of these results are doubtful; see the notes after them.", "structure": {"cell": {"a": 8.665}, "sites": [["Rb", "8c", 0.25, 0.25, 0.25], ["Ag", "2a", 0, 0, 0], ["Np", "6b", 0, 0.5, 0.5], ["O", "12d", 0.25, 0, 0.5], ["O", "12e", 0.2841, 0, 0]], "relaxed_in": "r²SCAN", "starting_structure": "a calculated one from the Alexandria database"}, "values": {"magnetic_order": "antiferromagnetic", "kind_of_order_is_decided_in_this_method": true, "net_moment_μB_per_formula_unit": 0.0, "site_moments_μB": {"Np": [0.91, -0.91, 0.0], "O2": [0.04, -0.04, 0.0]}, "with_spin_orbit": {"sizes_of_spin_moments_μB": {"Np": {"from": 0.0, "to": 0.86}}}, "without_it_on_the_same_k_points": {"sizes_of_spin_moments_μB": {"Np": {"from": 0.0, "to": 0.91}}}, "list_of_orders": [{"order": "the ground state's order (spins opposed in all of the Np–Np pairs at 4.32 Å and all at 6.13 Å)", "energy_meV_per_magnetic_atom": -7.5}, {"order": "spins opposed in all of the Np–Np pairs at 4.32 Å and none at 6.13 Å", "energy_meV_per_magnetic_atom": -7.3}, {"order": "spins opposed in none of the Np–Np pairs at 4.32 Å and all at 6.13 Å", "energy_meV_per_magnetic_atom": -0.6}, {"order": "parallel spins", "energy_meV_per_magnetic_atom": 0}]}, "ground_state": {"method": "r²SCAN", "program": "dft", "energy_above_hull_meV_per_atom": 0}, "notes_on_the_results": {"notes": ["By their coarse meshes of k-points, the list's energies can be several meV off.", "Spins are opposed in all of the Np–Np pairs at 4.33 Å and in all at 6.13 Å. The spins form alternating (110) layers, 3.1 Å apart. The pairs that O bridges at over 140° are Np–O–Np at 4.33 Å (180°), all opposed.", "This is the lowest state found from 19 collinear starts. The list's distances and energies, per magnetic atom, are from rougher runs with fewer k-points, on one structure close to the final one. With the two compared states relaxed and with the full k-points, this state lies 7.5 meV per magnetic atom below parallel spins. The atoms that count as magnetic here are 2/3 of the Np.", "The starting structure's symmetry leaves electrons in a partly filled degenerate level, so strains that split it were tried too, and led to this state. Parallel spins weren't found with the same distortion, so the small difference between the two may hold more than a coupling of the spins.", "Spin–orbit coupling, which the search of orders leaves out, splits an f shell's levels by itself, so the real crystal may gain nothing by distorting.", "A distortion to a lower symmetry shifts atoms by up to 0.06 Å, which is averaged out in the structure that is given. Before that averaging, 1/3 of Np has 6 O (2 at 1.87 and 4 at 2.10 Å) and 2/3 has 6 O (2 at 1.87, 2 at 2.16 and 2 at 2.23 Å)."]}}